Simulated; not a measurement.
{"formula": "CsNa2PS4", "space_group": "I-42m", "property": "spin–orbit splittings at the band edges", "method": {"name": "r²SCAN with spin–orbit coupling", "program": "dft", "known_error": "In our tests on 11 semiconductors with no atom heavier than tellurium, r²SCAN's split-off energies were typically 5% under the measured ones (in Carrier and Wei, arXiv:cond-mat/0403409), while its gaps are usually too narrow, and its spin splittings have had only one test against measurement (Sakano et al., arXiv:1205.3005)."}, "notes": ["The bands, and so the gap, were made self-consistent with spin–orbit coupling, with no atom moved.", "Coordinates of k are in the reciprocal axes of the conventional cell.", "The remaining notes are on the crystal's structure and ground state.", "The gap in r²SCAN+rVV10 is typically 20 to 30% too narrow, by our tests."], "structure": {"cell": {"a": 7.064, "c": 8.55}, "sites": [["Cs", "2a", 0, 0, 0], ["Na", "4d", 0, 0.5, 0.25], ["P", "2b", 0, 0, 0.5], ["S", "8i", 0.1702, 0.1702, 0.3656]], "relaxed_in": "r²SCAN+rVV10", "starting_structure": "a calculated one from the Alexandria database"}, "values": {"r²SCAN_gap_without_the_coupling_eV": 3.04, "r²SCAN_gap_with_the_coupling_eV": 3.03, "valence_top_at": "zone-boundary point k = (0, 0, 1)", "conduction_bottom_at": "zone-boundary point k = (0, 0, 1)", "valence_spin_splitting_meV": 0, "valence_spin_splitting_coefficient_α_eV_Å": 0.08, "conduction_spin_splitting_meV": 0, "conduction_spin_splitting_coefficient_α_eV_Å": "under 0.05"}, "ground_state": {"method": "r²SCAN+rVV10", "program": "dft", "energy_above_hull_meV_per_atom": 25, "magnetic_order": "none"}, "notes_on_the_results": {"notes": ["Without the coupling, the valence edge at the zone-boundary point k = (0, 0, 1) has three levels within 26 meV. With it, the second pair of levels there lies 23 meV lower than the first, and the third 55 meV lower. The closest fit to one threefold level has a split-off energy of 39 meV. That doesn't count as a value, since unrelated levels can fit so small an energy by chance.", "Without the coupling, the conduction edge isn't a threefold level that lies clear of the other bands, so it gets no split-off energy.", "Spins at the valence edge: the band's two branches lie within 1 meV of each other. Near the zone-boundary point k = (0, 0, 1) they part by 2αk, with a linear coefficient α of 0.08 eV Å across [0 0 1] and next to nothing along it. The spins turn the opposite way to k as k goes round the point, in Dresselhaus's pattern. Their component along any one axis makes up at most 50% of their squared length, with each direction of k weighted by its splitting squared. Rashba's pattern makes up 0% of the spins' squared length, with the same weights.", "Spins at the conduction edge: the band's two branches lie within 1 meV of each other. Near the zone-boundary point k = (0, 0, 1) they have no splitting that is linear in k, or one with a coefficient under 0.05 eV Å. The fit gives about 0.011, which is too small to be resolved here."]}, "run_times": {"this_property": ["r²SCAN single point, 2 runs (8 atoms): 6 s (75 k-points) and 7 s (192 k-points) on 4 vCPUs (AMD EPYC).", "r²SCAN single point with band energies, 3 runs (8 atoms, 75 k-points): from 6 s (bands at 12 k-points) to 12 s (bands at 59 k-points) on 4 vCPUs (AMD EPYC), summing to 25 s.", "r²SCAN+SOC single point with band energies (8 atoms, 75 k-points, with a search for the band edges over many further k-points): 13 s on 16 vCPUs (AMD EPYC).", "Together these used 6.0 vCPU-minutes."]}}